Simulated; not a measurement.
{"formula": "Ba2IrPtN", "space_group": "P4/mmm", "property": "plasma frequency and Fermi velocity", "method": {"name": "r²SCAN+rVV10", "program": "The DFT code and BoltzTraP2 26.3.1", "known_error": "In our tests on 28 metals, its plasma frequencies missed the measured ones by 13% in the median and were mostly too high, most of all in the magnets Fe and FeSn, at 1.7 and 2.6 times the measured."}, "notes": ["BoltzTraP2 interpolated the bands from 405 irreducible k-points. The sums over the Fermi surface are at 300 K, without spin–orbit coupling. The plasma frequency is Drude's, unscreened. All electrons are taken to have one mean free path λ, which isn't calculated. Correlations that make electrons heavier are left out."], "caution": "Some of these results are doubtful; see the notes after them.", "structure": {"cell": {"a": 5.681, "c": 3.725}, "sites": [["Ba", "2e", 0, 0.5, 0.5], ["Ir", "1a", 0, 0, 0], ["Pt", "1c", 0.5, 0.5, 0], ["N", "1b", 0, 0, 0.5]], "relaxed_in": "r²SCAN+rVV10", "starting_structure": "a calculated one from the Alexandria database"}, "values": {"plasma_frequency_eV": 3.91, "rms_fermi_velocity_1e5_m_per_s": 8.55, "resistivity_times_mean_free_path_1e-16_ohm_m2": 28.8, "lowest_plasma_frequency_eV": 0.99, "highest_plasma_frequency_eV": 6.63, "resistivity_times_mean_free_path_along_best_axis_1e-16_ohm_m2": 10.4, "resistivity_times_mean_free_path_along_worst_axis_1e-16_ohm_m2": 259}, "ground_state": {"method": "r²SCAN+rVV10", "program": "dft", "energy_above_hull_meV_per_atom": 76, "magnetic_order": "none"}, "notes_on_the_results": {"notes": ["The plasma frequency is 0.99 eV in the ab plane and 6.63 along c, with a root mean square of 3.91. On their own k-mesh, these sums have 0.19 states per eV and atom at the Fermi level.", "The resistivity times λ is 259 × 10⁻¹⁶ Ω m² in the ab plane and 10.4 along c, with a harmonic mean of 28.8.", "Its free electrons move almost only along one direction. Such a metal often opens a gap by a Peierls distortion, which needs a larger cell or less symmetry than the relaxation allows."]}, "run_times": {"this_property": ["r²SCAN+rVV10 single point with band energies, 2 runs (5 atoms, 350 k-points): 14 s (bands at 175 k-points) and 15 s (bands at 74 k-points) on 4 vCPUs (AMD EPYC).", "r²SCAN+rVV10 single point with band energies, 3 runs (5 atoms, 350 k-points): from 7 s to 9 s (both of those: bands at 320 k-points) on 16 vCPUs (AMD EPYC), summing to 23 s.", "BoltzTraP2, band interpolation and Boltzmann transport, 3 runs (5 atoms, 5 bands): from 7 s (74 irreducible k-points) to 8 s (405 irreducible k-points) on 4 vCPUs (AMD EPYC), summing to 22 s.", "Together these used 9.5 vCPU-minutes."]}}